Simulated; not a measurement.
{"formula": "CsZnPO4", "space_group": "Pna2_1", "property": "relaxed structure and formation energy", "method": {"name": "r²SCAN", "program": "dft", "known_error": "On oxides and halides in our tests, it missed measured formation enthalpies by 0.07 eV per atom and volumes by 1% on average. Its competing phases and elements may have used any of our builds. Put on one zero, their energies agreed within 0.13 meV per atom in nine of ten, but about one magnetic run in fifty ended in another state."}, "notes": ["A learned potential took the relaxation's first steps, and DFT finished it. No distortion of lower symmetry was looked for, except any that an order of spins or orbitals brings, so the crystal may be unstable against one.", "The hull is built from a list of measured and predicted phases of these elements, in the same method. Most of those were relaxed by a learned potential and then loosely by DFT, which in a few left the potential's cell as it was.", "A label such as O1 counts that element's sites, in the structure's order.", "The formation energy is relative to bcc Cs, hcp Zn, black P (measured enthalpies usually start from red P or else from white P, which lies higher) and O₂ molecules.", "The gap in r²SCAN is typically 20 to 30% too narrow, by our tests."], "structure": {"cell": {"a": 9.387, "b": 9.269, "c": 5.406}, "sites": [["Cs", "4a", 0.0033, 0.2061, 0], ["Zn", "4a", 0.174, 0.5852, 0.0056], ["P", "4a", 0.1923, 0.4134, 0.5068], ["O", "4a", 0.0306, 0.3928, 0.5098], ["O", "4a", 0.2361, 0.7757, 0.105], ["O", "4a", 0.2362, 0.5411, 0.6743], ["O", "4a", 0.2449, 0.4447, 0.2411]], "relaxed_in": "r²SCAN", "before_relaxation": {"source": "a calculated one from the Materials Project", "space_group": "Pna2_1", "cell": {"a": 9.273, "b": 9.269, "c": 5.404}, "sites": [["Cs", "4a", 0.0026, 0.2095, 0], ["Zn", "4a", 0.1775, 0.5838, 0.0066], ["P", "4a", 0.1935, 0.4137, 0.5079], ["O", "4a", 0.0299, 0.3985, 0.5088], ["O", "4a", 0.2386, 0.7742, 0.1055], ["O", "4a", 0.2413, 0.5389, 0.6768], ["O", "4a", 0.2486, 0.4443, 0.244]]}}, "values": {"formation_energy_eV_per_atom": -2.315, "energy_above_hull_meV_per_atom": 0, "cohesive_energy_eV_per_atom": 4.73, "band_gap_eV": 4.77, "gap_is_direct": true, "least_direct_gap_eV": 4.77, "density_g_per_cm3": 4.14, "volume_Å3_per_atom": 16.8, "magnetic_order": "none", "dimensions_of_bonding": 3, "is_polar": true, "nearest_neighbours_Å": {"P–O": 1.53, "Zn–O": 1.93, "Cs–O": 3.03}, "neighbours": {"Cs": "11 O at 3.03 to 3.83 Å [1 more O at 3.97 Å]", "Zn": "4 O (2 at 1.93 and 2 at 1.94 Å) [ZnO₄ tetrahedron, angles 102 to 114°]", "P": "4 O (1 at 1.53, 1 at 1.54 and 2 at 1.55 Å)", "O1, O2 and O3": "1 P at 1.53 to 1.55 Å, 1 Zn at 1.93 to 1.94 Å (P–O–Zn 129 to 167°) and 2 Cs at 3.03 to 3.38 Å", "O4": "1 P at 1.55 Å, 1 Zn at 1.94 Å (P–O–Zn 129°) and 3 Cs (1 at 3.09, 1 at 3.43 and 1 at 3.66 Å)"}, "shortest_distances_of_other_pairs_Å": {"Cs–Zn": 3.69, "Cs–P": 3.73}, "lowest_mixture_of_other_formulas": [{"formula": "CsZn4(PO4)3", "space_group": "Pccn", "share_of_atoms": 0.571, "formation_energy_eV_per_atom": -2.197, "structure_is_by_analogy": true}, {"formula": "Cs4P2O7", "space_group": "P6_3/mmc", "share_of_atoms": 0.371, "formation_energy_eV_per_atom": -2.413, "structure_is_by_analogy": true}, {"formula": "ZnO", "space_group": "P6_3mc", "share_of_atoms": 0.057, "formation_energy_eV_per_atom": -1.636, "structure_is_from": "the Materials Project"}], "energy_above_that_mixture_meV_per_atom": -70}, "measured": ["Measured: volume 16.83 Å³/atom (diffraction)."], "notes_on_the_results": {"notes": ["Through its 4 O, Zn shares corners with 4 P. Through its 4 O, P shares corners with 4 Zn. That count leaves out Cs.", "Another structure of this formula, one from the Materials Project in space group P2_1/c, lies 2 meV per atom below the crystal, which counts as a tie, and has nearly the same volume.", "The relaxed crystal is itself among the listed phases, one from the Materials Project, and the Materials Project or the COD lists a sample in its space group.", "No moments survive from a start with parallel spins.", "The band gap is direct, at Γ."]}, "run_times": {"relaxation_and_ground_state": ["The learned potential PET-MAD, first guess at the structure, which DFT may not use (28 atoms): 16 s on 4 vCPUs (Intel Xeon).", "r²SCAN single point (28 atoms, 24 k-points, spin-polarised): 48 s on 4 vCPUs (AMD EPYC).", "r²SCAN single point (28 atoms, 90 k-points): 20 s on 16 vCPUs (AMD EPYC).", "r²SCAN relaxation (28 atoms, 24 k-points, 6 steps): 17 s on 16 vCPUs (AMD EPYC).", "r²SCAN single point with band energies (28 atoms, 24 k-points, bands at 35 k-points): 21 s on 16 vCPUs (AMD EPYC).", "r²SCAN single point with band energies (28 atoms, 24 k-points, bands at 4 k-points): 30 s on 4 vCPUs (AMD EPYC).", "Together these used 22 vCPU-minutes."]}}